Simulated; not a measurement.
{"formula": "Zr3NiSi2", "space_group": "Pnma", "property": "orbital make-up of the electronic states", "method": {"name": "r²SCAN, with Löwdin's projections of the states", "program": "our DFT code", "known_error": "In our tests on 61 crystals, our DFT code and VASP agreed within 0.05 eV on a centre and 1 point on a share nine times in ten, but another choice of orbitals often changes a share by 10 to 60% of itself, and typically moves a centre by 0.1 eV, or by 0.3 for an early metal's d and 0.7 for a metal's p."}, "notes": ["Our DFT code projects the states on free atoms' orbitals, made orthogonal by Löwdin's method, and our own script averages over energy, so counts and shares are approximate.", "A shell's centre is the mean energy of the middle 80% of its filled states, over all its element's atoms, and its marks are the means around their 10% and 90% points. Its count includes its share of the bonds, so a formally empty shell has one too.", "Energies are from the Fermi level, and states are counted down to −12 eV, or −17 for Zr 4d and Si 3p. A shell may have gaps between its marks, so its centre is a mean and needn't be a level. Weight in a distant band can pull a mark far out, and the centre too.", "Densities of states are of both spins, and are converged to about 5%, except beside narrow peaks and in dips. Those at the Fermi level are averaged over about 0.1 eV, so beside a steep edge they take in its tail.", "The rest of the states lies in shells that aren't named, such as most elements' outer s, or in no orbital, as between the atoms. Most metals' empty p shells aren't projected on, so their neighbours' counts and shares take in part of that weight."], "values": {"filled_shells": {"Zr 4d": {"electrons_per_atom": 3.1, "centre_eV": -1.99, "lower_mark_eV": -5.5, "upper_mark_eV": -0.3}, "Ni 3d": {"electrons_per_atom": 8.8, "centre_eV": -2.47, "lower_mark_eV": -3.7, "upper_mark_eV": -1.0}, "Si 3p": {"electrons_per_atom": 3.1, "centre_eV": -2.86, "lower_mark_eV": -4.7, "upper_mark_eV": -1.0}}, "states_at_the_fermi_level_per_eV_per_atom": 0.65, "mean_states_per_eV_per_atom_in_ranges_from_the_fermi_level": {"−1.5 to 0 eV": 0.81, "−0.3 to 0 eV": 0.76, "0 to 0.3 eV": 0.53, "0 to 1.5 eV": 0.52}, "shares_at_the_fermi_level_percent": {"Zr 4d": 66, "Ni 3d": 18, "Si 3p": 8, "the rest": 7}, "states_at_the_fermi_level_per_eV_per_atom_of_its_element": {"Zr 4d": 0.87, "Ni 3d": 0.73, "Si 3p": 0.16}}, "structure": {"cell": {"a": 10.643, "b": 3.845, "c": 10.409}, "sites": [["Zr", "4c", 0.0479, 0.25, 0.1214], ["Zr", "4c", 0.206, 0.25, 0.8078], ["Zr", "4c", 0.3788, 0.25, 0.067], ["Ni", "4c", 0.137, 0.25, 0.3629], ["Si", "4c", 0.307, 0.25, 0.5054], ["Si", "4c", 0.4746, 0.25, 0.8145]], "relaxed_in": "r²SCAN", "starting_structure": "a calculated one from the Alexandria database"}, "ground_state": {"method": "r²SCAN", "program": "our DFT code", "energy_above_hull_meV_per_atom": 38, "magnetic_order": "none"}, "notes_on_the_results": {"notes": ["Within 1.5 eV of the Fermi level the density of states, per eV and atom and averaged over about 0.1 eV, is highest (1.05) at −1.25 eV. Within 1.5 eV of the Fermi level it is lowest (0.33) at +1.20 eV."]}, "run_times": {"this_property": ["Our DFT code, r²SCAN single point with density of states (24 atoms, 144 k-points, 833-point k-mesh for the density of states): 84 s on 16 vCPUs (AMD EPYC)."]}}